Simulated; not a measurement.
{"formula": "Y8As3PS4", "space_group": "R-3m", "property": "orbital make-up of the electronic states", "method": {"name": "r²SCAN, with Löwdin's projections of the states", "program": "our DFT code", "known_error": "In our tests on 61 crystals, our DFT code and VASP agreed within 0.05 eV on a centre and 1 point on a share nine times in ten, but another choice of orbitals often changes a share by 10 to 60% of itself, and typically moves a centre by 0.1 eV, or by 0.3 for an early metal's d and 0.7 for a metal's p."}, "notes": ["Our DFT code projects the states on free atoms' orbitals, made orthogonal by Löwdin's method, and our own script averages over energy, so counts and shares are approximate.", "A shell's centre is the mean energy of the middle 80% of its filled states, over all its element's atoms, and its marks are the means around their 10% and 90% points. Its count includes its share of the bonds, so a formally empty shell has one too.", "Energies are from the Fermi level, and states are counted down to −17 eV. A shell may have gaps between its marks, so its centre is a mean and needn't be a level. Weight in a distant band can pull a mark far out, and the centre too.", "Densities of states are of both spins, and are converged to about 5%, except beside narrow peaks and in dips. Those at the Fermi level are averaged over about 0.1 eV, so beside a steep edge they take in its tail.", "The rest of the states lies in shells that aren't named, such as most elements' outer s, or in no orbital, as between the atoms. Most metals' empty p shells aren't projected on, so their neighbours' counts and shares take in part of that weight.", "The d shell of Y is wide enough to take in part of the neighbours' states, so its weight in the filled states and at the Fermi level can be too high."], "values": {"filled_shells": {"Y 4d": {"electrons_per_atom": 2.0, "centre_eV": null, "lower_mark_eV": null, "upper_mark_eV": -0.5}, "As 4s": {"electrons_per_atom": 1.5, "centre_eV": -11.45, "lower_mark_eV": -11.7, "upper_mark_eV": -10.9}, "As 4p": {"electrons_per_atom": 3.9, "centre_eV": -3.28, "lower_mark_eV": -4.6, "upper_mark_eV": -2.5}, "P 3p": {"electrons_per_atom": 4.0, "centre_eV": -3.43, "lower_mark_eV": -4.6, "upper_mark_eV": -2.6}, "S 3p": {"electrons_per_atom": 4.7, "centre_eV": -5.27, "lower_mark_eV": -6.1, "upper_mark_eV": -4.0}}, "states_at_the_fermi_level_per_eV_per_atom": 0.31, "mean_states_per_eV_per_atom_in_ranges_from_the_fermi_level": {"−1.5 to 0 eV": 0.17, "−0.3 to 0 eV": 0.3, "0 to 0.3 eV": 0.3, "0 to 1.5 eV": 0.49}, "shares_at_the_fermi_level_percent": {"Y 4d": 82, "S 3p": 5, "As 4p": 5, "P 3p": 1, "the rest": 6}, "states_at_the_fermi_level_per_eV_per_atom_of_its_element": {"Y 4d": 0.51, "As 4s": 0.003, "As 4p": 0.086, "P 3p": 0.068, "S 3p": 0.066}}, "structure": {"cell": {"a": 8.028, "c": 19.552}, "sites": [["Y", "6c", 0, 0, 0.2503], ["Y", "18h", 0.1639, 0.8361, 0.5824], ["As", "9d", 0.5, 0, 0.5], ["P", "3b", 0, 0, 0.5], ["S", "3a", 0, 0, 0], ["S", "9e", 0.5, 0, 0]], "relaxed_in": "r²SCAN", "starting_structure": "a calculated one from the Alexandria database"}, "ground_state": {"method": "r²SCAN", "program": "our DFT code", "energy_above_hull_meV_per_atom": 7, "magnetic_order": "none"}, "notes_on_the_results": {"notes": ["Part of Y 4d lies far down, among the s bands, which pull its lower mark down to −10.3 eV, and can pull its centre too, which comes out at −3.93 eV, so neither is given as a value.", "Within 1.5 eV of the Fermi level the density of states, per eV and atom and averaged over about 0.1 eV, is highest (0.75) at +1.45 eV. Within 1.5 eV of the Fermi level it is lowest (0.031) at the lower end of that range."]}, "run_times": {"this_property": ["Our DFT code, r²SCAN single point with density of states (16 atoms, 6×6×6 k-mesh, 10×10×10 k-mesh for the density of states): 35 s on 16 vCPUs (AMD EPYC)."]}}